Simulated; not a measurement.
{"formula": "CaZn2AlSi", "space_group": "I-4m2", "property": "orbital make-up of the electronic states", "method": {"name": "r²SCAN, with Löwdin's projections of the states", "program": "our DFT code", "known_error": "In our tests on 61 crystals, our DFT code and VASP agreed within 0.05 eV on a centre and 1 point on a share nine times in ten, but another choice of orbitals often changes a share by 10 to 60% of itself, and typically moves a centre by 0.1 eV, or by 0.3 for an early metal's d and 0.7 for a metal's p."}, "notes": ["Our DFT code projects the states on free atoms' orbitals, made orthogonal by Löwdin's method, and our own script averages over energy, so counts and shares are approximate.", "A shell's centre is the mean energy of the middle 80% of its filled states, over all its element's atoms, and its marks are the means around their 10% and 90% points. Its count includes its share of the bonds, so a formally empty shell has one too.", "In our tests against measurement (in arXiv:1505.05245 and arXiv:2007.11150), r²SCAN put the d states of Zn and Cd 1.6 to 3.2 eV too high.", "Energies are from the Fermi level, and states are counted down to −17 eV. A shell may have gaps between its marks, so its centre is a mean and needn't be a level. Weight in a distant band can pull a mark far out, and the centre too.", "Densities of states are of both spins, and are converged to about 5%, except beside narrow peaks and in dips. Those at the Fermi level are averaged over about 0.1 eV, so beside a steep edge they take in its tail.", "The rest of the states lies in shells that aren't named, such as most elements' outer s, or in no orbital, as between the atoms. Most metals' empty p shells aren't projected on, so their neighbours' counts and shares take in part of that weight.", "The empty d shell of Ca is projected on for the shares, and not for the counts.", "The d shell of Ca is wide enough to take in part of the neighbours' states, so its weight at the Fermi level can be too high."], "values": {"filled_shells": {"Zn 3d": {"electrons_per_atom": 9.9, "centre_eV": -7.89, "lower_mark_eV": -8.3, "upper_mark_eV": -7.5}, "Al 3p": {"electrons_per_atom": 2.8, "centre_eV": -3.77, "lower_mark_eV": -9.2, "upper_mark_eV": -0.8}, "Si 3p": {"electrons_per_atom": 3.6, "centre_eV": -3.56, "lower_mark_eV": -7.5, "upper_mark_eV": -1.1}}, "states_at_the_fermi_level_per_eV_per_atom": 0.17, "mean_states_per_eV_per_atom_in_ranges_from_the_fermi_level": {"−1.5 to 0 eV": 0.3, "−0.3 to 0 eV": 0.22, "0 to 0.3 eV": 0.15, "0 to 1.5 eV": 0.28}, "shares_at_the_fermi_level_percent": {"Al 3p": 24, "Ca 3d": 24, "Si 3p": 17, "Zn 3d": 2, "the rest": 33}, "states_at_the_fermi_level_per_eV_per_atom_of_its_element": {"Ca 3d": 0.21, "Zn 3d": 0.008, "Al 3p": 0.21, "Si 3p": 0.14}}, "structure": {"cell": {"a": 4.015, "c": 11.243}, "sites": [["Ca", "2a", 0, 0, 0], ["Zn", "4e", 0, 0, 0.3913], ["Al", "2c", 0, 0.5, 0.25], ["Si", "2d", 0, 0.5, 0.75]], "relaxed_in": "r²SCAN", "starting_structure": "a calculated one from the Open Quantum Materials Database"}, "ground_state": {"method": "r²SCAN", "program": "our DFT code", "energy_above_hull_meV_per_atom": 75, "magnetic_order": "none"}, "notes_on_the_results": {"notes": ["Within 1.5 eV of the Fermi level the density of states, per eV and atom and averaged over about 0.1 eV, is highest (0.55) at +1.40 eV. Within 1.5 eV of the Fermi level it is lowest (0.14) at +0.15 eV.", "The remaining notes are on the crystal's structure and ground state.", "The crystal lies 75 meV per atom above another structure of this formula, one from Alexandria in space group Imm2."]}, "run_times": {"this_property": ["Our DFT code, r²SCAN single point with density of states, 2 runs (5 atoms, 9×9×9 k-mesh, 17×17×17 k-mesh for the density of states): 43 to 72 s each on 4 vCPUs (Intel Xeon).", "Of these, the runs added for the analysis of the shells (methods run: r²SCAN) used 2.9 vCPU-minutes.", "Of these, the runs added for the analysis of the Fermi level (methods run: r²SCAN) used 4.8 vCPU-minutes.", "A calculation may also rest on runs that weren't added for it."]}}